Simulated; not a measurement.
{"formula": "BiTh2N2", "space_group": "I4/mmm", "property": "orbital make-up of the electronic states", "method": {"name": "r²SCAN, with Löwdin's projections of the states", "program": "our DFT code", "known_error": "In our tests on 61 crystals, our DFT code and VASP agreed within 0.05 eV on a centre and 1 point on a share nine times in ten, but another choice of orbitals often changes a share by 10 to 60% of itself, and typically moves a centre by 0.1 eV, or by 0.3 for an early metal's d and 0.7 for a metal's p."}, "notes": ["Our DFT code projects the states on free atoms' orbitals, made orthogonal by Löwdin's method, and our own script averages over energy, so counts and shares are approximate.", "A shell's centre is the mean energy of the middle 80% of its filled states, over all its element's atoms, and its marks are the means around their 10% and 90% points. Its count includes its share of the bonds, so a formally empty shell has one too.", "What a shell has below the lowest energy that is counted, as in the 2s bands of N, O and F, is left out, so its count can be short.", "Energies are from the Fermi level, and states are counted down to −12 eV, or −17 for Bi 6s. A shell may have gaps between its marks, so its centre is a mean and needn't be a level. Weight in a distant band can pull a mark far out, and the centre too.", "Densities of states are of both spins, and are converged to about 5%, except beside narrow peaks and in dips. Those at the Fermi level are averaged over about 0.1 eV, so beside a steep edge they take in its tail.", "The rest of the states lies in shells that aren't named, such as most elements' outer s, or in no orbital, as between the atoms. Most metals' empty p shells aren't projected on, so their neighbours' counts and shares take in part of that weight.", "The d shell of Th is wide enough to take in part of the neighbours' states, so its weight in the filled states and at the Fermi level can be too high.", "The f shell of Th is empty in the free atom, so its count is mixed in from other states, and its weight in the filled states and at the Fermi level depends much on the projection.", "These states are calculated without spin–orbit coupling, which would split Bi 6p, Th 5f and Th 6d."], "structure": {"cell": {"a": 4.071, "c": 14.131}, "sites": [["Bi", "2a", 0, 0, 0], ["Th", "4e", 0, 0, 0.3313], ["N", "4d", 0, 0.5, 0.25]], "relaxed_in": "r²SCAN", "starting_structure": "a measured one from the Crystallography Open Database"}, "values": {"filled_shells": {"Bi 6s": {"electrons_per_atom": 1.8, "centre_eV": -10.27, "lower_mark_eV": -10.6, "upper_mark_eV": -9.2}, "Bi 6p": {"electrons_per_atom": 3.6, "centre_eV": -1.55, "lower_mark_eV": -3.2, "upper_mark_eV": -0.6}, "Th 6d": {"electrons_per_atom": 1.9, "centre_eV": -3.17, "lower_mark_eV": -6.9, "upper_mark_eV": -1.5}, "Th 5f": {"electrons_per_atom": 0.6, "centre_eV": -2.18, "lower_mark_eV": -3.9, "upper_mark_eV": -0.8}, "N 2p": {"electrons_per_atom": 3.8, "centre_eV": -2.87, "lower_mark_eV": -3.9, "upper_mark_eV": -1.4}}, "states_at_the_fermi_level_per_eV_per_atom": 0.16, "mean_states_per_eV_per_atom_in_ranges_from_the_fermi_level": {"−1.5 to 0 eV": 0.48, "−0.3 to 0 eV": 0.16, "0 to 0.3 eV": 0.17, "0 to 1.5 eV": 0.13}, "shares_at_the_fermi_level_percent": {"Bi 6p": 66, "Th 6d": 11, "Th 5f": 10, "N 2p": 6, "Bi 6s": 1, "the rest": 5}, "states_at_the_fermi_level_per_eV_per_atom_of_its_element": {"Bi 6s": 0.01, "Bi 6p": 0.52, "Th 6d": 0.045, "Th 5f": 0.039, "N 2p": 0.024}}, "ground_state": {"method": "r²SCAN", "program": "our DFT code", "energy_above_hull_meV_per_atom": 0, "magnetic_order": "none"}, "notes_on_the_results": {"notes": ["Within 1.5 eV of the Fermi level the density of states, per eV and atom and averaged over about 0.1 eV, is highest (0.94) at −0.90 eV. Within 1.5 eV of the Fermi level it is lowest (0.000) at +1.40 eV."]}, "run_times": {"this_property": ["Our DFT code, r²SCAN single point with density of states (5 atoms, 9×9×9 k-mesh, 17×17×17 k-mesh for the density of states): 15 s on 16 vCPUs (AMD EPYC)."]}}